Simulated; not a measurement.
{"formula": "CoSO4", "space_group": "Pnma", "property": "lattice thermal conductivity", "of": {"temperature_K": 600}, "method": {"name": "the phonons' Boltzmann equation with three-phonon, four-phonon and isotope scattering but none by spins, and wave-like tunnelling between branches, on forces from r²SCAN+U", "program": "The DFT code, phono3py 4.13 and FourPhonon 1.3, with our own scripts for the force constants", "known_error": "In our test of r²SCAN near 300 K on 7 crystals with such strongly damped phonons, it was typically a factor of 1.4 from the measured value, and mostly too low. None of those was a metal or a magnet, or held hydrogen."}, "notes": ["The conductivity is a mean over directions, for the perfect lattice as it is at 0 K, whether or not that survives to this temperature.", "The force constants were fitted to the forces in 58 randomly displaced supercells, with Born charges found by perturbation theory with PBEsol+U, on the crystal as relaxed in that, with a U of 3.32 eV on Co.", "The forces are those of the antiferromagnetic state that was calculated, at 0 K. Heat that the spins carry is left out, and so is their scattering of phonons. That scattering would lower the lattice's part, above all where the spins are disordered. In our test at 300 K, MnF₂, MnO and MnTe, and NiO and Fe₂O₃ with a U, came out at 0.7 to 1.4 times their measured conductivities, but Cr₂O₃ at 3.4 times.", "The strongest bonds set the cubic forces' share, which says little of a loosely held atom.", "The carriers' medians are weighted by the heat that each mode carries, and that of the free path needn't be the product of the other two. These medians follow whichever modes still carry the heat, so more scattering can raise them.", "Branches are counted from the lowest at each wavevector.", "The phonons' mesh has 225 wavevectors, and a listed mode's share of the heat is that of all its equivalent wavevectors together. The modes nearest Γ also stand for the longer waves that the mesh misses, so their shares, and those of the lowest frequencies, depend on the mesh. The four-phonon rates are sampled at random, so the lifetime and share of a mode that is scattered mostly that way can be far off.", "Tunnelling between branches is in the conductivity, and is left out of the shares of the heat and of the medians.", "The grains' walls are taken to scatter every phonon. The values by axis within one grain have the bulk crystal's tunnelling.", "An element's sites are numbered in the order in which the structure lists them.", "The heat capacity and the diffusivity too are the vibrations' alone.", "Wavevectors q are in the reciprocal axes of the conventional cell.", "The remaining notes are on the crystal's structure and ground state.", "In our tests on oxides, the gap in r²SCAN with a U missed measured ones by 0.5 eV on average, and was about as often too wide as too narrow.", "r²SCAN+U can choose the wrong magnetic order, or give one to a crystal that really has none."], "caution": "Some of these results are doubtful; see the notes after them.", "structure": {"cell": {"a": 8.637, "b": 6.693, "c": 4.745}, "sites": [["Co", "4a", 0, 0, 0], ["S", "4c", 0.1792, 0.25, 0.4784], ["O", "4c", 0.1259, 0.25, 0.7762], ["O", "4c", 0.3533, 0.25, 0.4621], ["O", "8d", 0.1259, 0.0665, 0.341]], "relaxed_in": "r²SCAN+U (U = 2.3 eV on Co)", "starting_structure": "a measured one from the Crystallography Open Database"}, "values": {"conductivity_W_per_m_K": 1.7, "conductivity_by_axis_W_per_m_K": {"a": 2.0, "b": 1.6, "c": 1.5}, "isotopically_pure_conductivity_W_per_m_K": 1.7, "conductivity_in_100_nm_grains_W_per_m_K": 1.6, "conductivity_by_axis_within_one_100_nm_grain_W_per_m_K": {"a": 1.8, "b": 1.6, "c": 1.4}, "frequency_below_which_heat_is_carried_in_100_nm_grains_cm-1": {"50%": 76, "90%": 304}, "percent_of_heat_by_the_lowest_three_branches_in_100_nm_grains": 53, "lattice_thermal_diffusivity_mm2_per_s": 0.55, "isochoric_heat_capacity_MJ_per_m3_K": 3.11, "heat_carriers": {"median_free_path_nm": 5.0, "median_speed_km_per_s": 3.1, "median_lifetime_ps": 1.7, "percent_of_heat_capacity_that_carries_half_the_heat": 0.78}, "frequency_below_which_heat_is_carried_cm-1": {"50%": 71, "90%": 277}, "percent_of_heat_by_frequency_cm-1": {"0 to 200": 84, "200 to 400": 9, "400 to 600": 1, "600 to 800": 0, "800 to 1000": 0, "1000 to 1200": 5}, "percent_of_heat_by_branch": {"1": 18, "2": 21, "3": 19, "4": 5, "5": 1, "6": 3, "7 to 72": 33}, "modes_that_carry_the_most_heat": [{"branch": 3, "at": "q = (1/5, 0, 0)", "equivalent_wavevectors": 2, "frequency_cm-1": 55, "speed_km_per_s": 6.9, "lifetime_ps": 7.3, "percent_of_heat": 6.6}, {"branch": 3, "at": "q = (0, 0, 1/9)", "equivalent_wavevectors": 2, "frequency_cm-1": 44, "speed_km_per_s": 5.5, "lifetime_ps": 6.8, "percent_of_heat": 3.9}, {"branch": 1, "at": "q = (1/5, 0, 1/9)", "equivalent_wavevectors": 4, "frequency_cm-1": 35, "speed_km_per_s": 3.2, "lifetime_ps": 11, "percent_of_heat": 3.7}, {"branch": 3, "at": "q = (1/5, 0, 1/9)", "equivalent_wavevectors": 4, "frequency_cm-1": 70, "speed_km_per_s": 5.6, "lifetime_ps": 3.4, "percent_of_heat": 3.6}, {"branch": 2, "at": "q = (1/5, 0, 0)", "equivalent_wavevectors": 2, "frequency_cm-1": 26, "speed_km_per_s": 3.2, "lifetime_ps": 16, "percent_of_heat": 3.1}, {"branch": 2, "at": "q = (1/5, 1/5, 0)", "equivalent_wavevectors": 4, "frequency_cm-1": 43, "speed_km_per_s": 3.3, "lifetime_ps": 6.7, "percent_of_heat": 3.0}, {"branch": 2, "at": "q = (0, 0, 1/9)", "equivalent_wavevectors": 2, "frequency_cm-1": 28, "speed_km_per_s": 3.5, "lifetime_ps": 13, "percent_of_heat": 2.9}, {"branch": 1, "at": "q = (0, 1/5, 1/9)", "equivalent_wavevectors": 4, "frequency_cm-1": 40, "speed_km_per_s": 3.2, "lifetime_ps": 6.7, "percent_of_heat": 2.7}], "heat_capacity_weighted_anharmonic_linewidth_percent_of_frequency": 6.0, "cubic_forces_at_classical_thermal_displacements_percent_of_harmonic": 18, "four_phonon_percent_of_heat_carrying_phonons_scattering": 22, "tunnelling_percent_of_conductivity": 33}, "ground_state": {"method": "r²SCAN+U", "program": "dft", "energy_above_hull_meV_per_atom": 0, "magnetic_order": "antiferromagnetic"}, "notes_on_the_results": {"notes": ["The conductivity would be 23% higher without four-phonon scattering, and unchanged in the relaxation-time approximation.", "Our own correction for the longest sound waves, which phono3py's mesh samples poorly, gives 10% of the conductivity.", "Tunnelling isn't calculated again for the mean values without four-phonon scattering, with one isotope of each element and in grains, but is held at 0.56 W/(m K).", "By the fitted force constants, the lowest optical mode at Γ is 75 cm⁻¹, moving the atoms mostly along c, with 47% of its kinetic energy on O (30% on O3 and 17% on O1), 37% on Co and 16% on S; and the lowest mode of the waves that double the cell, at q = (1/2, 0, 0), is 56 cm⁻¹, moving the atoms mostly along c, with 44% of its kinetic energy on O (27% on O3 and 14% on O1), 36% on Co and 19% on S.", "At 600 K its phonons are strongly damped. Heat then also shifts their frequencies, which is left out, and can change the value by a third or more.", "A separate calculation of its harmonic spectrum, by frozen waves, found no imaginary mode at its own wavevectors."]}, "run_times": {"this_property": ["Drawing of randomly displaced supercells: 2 s on 4 vCPUs (Intel Xeon).", "r²SCAN+U single point, 62 runs (spin-polarised): from 30 s (120 atoms, 2 k-points) to 3.2 min (120 atoms, 4 k-points) on 16 vCPUs, summing to 65 min.", "PBEsol+U single point, 4 runs (24 atoms, spin-polarised): from 10 s (24 k-points, light settings) to 18 s (36 k-points) on 4 vCPUs (AMD EPYC), summing to 53 s.", "PBEsol+U single point (24 atoms, 144 k-points, spin-polarised): 16 s on 16 vCPUs (AMD EPYC).", "PBEsol+U search for the lowest filling of the orbitals, 2 runs (24 atoms, 12 k-points, spin-polarised, light settings): 11 to 61 s each on 4 vCPUs (AMD EPYC).", "PBEsol+U relaxation (24 atoms, 36 k-points, spin-polarised, 6 steps): 15 s on 16 vCPUs (AMD EPYC).", "PBEsol+U single point with band energies, 4 runs (24 atoms, 144 k-points, spin-polarised): from 16 s (bands at 3 k-points) to 29 s (bands at 82 k-points) on 16 vCPUs (AMD EPYC), summing to 93 s.", "PBEsol+U DFPT permittivity and Born charges with their ground state (24 atoms, 36 k-points, spin-polarised): 2.5 min on 16 vCPUs (AMD EPYC).", "phono3py and FourPhonon, phonon Boltzmann transport with three-phonon scattering and randomly sampled four-phonon processes, after a fit of force constants to given forces (24 atoms, 225 three-phonon q-points): 4.6 min on 16 vCPUs (AMD EPYC).", "Together these used 20 vCPU-hours."]}}